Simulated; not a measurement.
{"formula": "Ti5CrMn4", "space_group": "P4/mmm", "property": "magnetic ground state among collinear orders", "method": {"name": "r²SCAN", "program": "dft", "known_error": "On metals of V to Ni other than oxides and halides in our tests, it told rightly whether a magnet has a net moment or is an antiferromagnet in 82 of 96, made strong magnets' net moments 14% too large on average, and gave moments to 13 of 22 that have no magnetic order. Its competing phases and elements may have used any of our builds. Put on one zero, their energies agreed within 0.13 meV per atom in nine of ten, but about one magnetic run in fifty ended in another state."}, "notes": ["The moments are spins alone, and a site's is that within a sphere whose radius is about 0.4 of its atom's shortest bond.", "A label such as Ti1 counts that element's sites, in the structure's order.", "Moments that are too large can reverse the polarisation's sign, as they do in iron.", "r²SCAN puts the magnetic metals Cr, Fe and Co too low in energy beside many of their compounds, so one that has been made can seem unstable, most of all where that element is among its competing phases.", "In our tests r²SCAN made most magnetic metals' net moments too large, a few by over half. A weak moment can be several times too large, and even a large one may not be real."], "caution": "Some of these results are doubtful; see the notes after them.", "structure": {"cell": {"a": 3.028, "c": 15.283}, "sites": [["Ti", "1a", 0, 0, 0], ["Ti", "2g", 0, 0, 0.2013], ["Ti", "2g", 0, 0, 0.3878], ["Cr", "1d", 0.5, 0.5, 0.5], ["Mn", "2h", 0.5, 0.5, 0.0984], ["Mn", "2h", 0.5, 0.5, 0.2982]], "relaxed_in": "r²SCAN", "starting_structure": "a calculated one from the Alexandria database"}, "values": {"magnetic_order": "ferrimagnetic", "kind_of_order_is_decided_in_this_method": true, "net_moment_μB_per_formula_unit": 2.37, "magnetisation_T": 0.2, "site_moments_μB": {"Ti1": -0.88, "Ti2": -0.62, "Ti3": -0.25, "Cr": [3.09, -3.17], "Mn1": [2.32, 2.26], "Mn2": [0.87, 0.62]}, "spin_polarisation_at_fermi_level_percent": -68, "list_of_orders": [{"order": "the ground state's order (spins opposed in none of the Mn1–Mn1 pairs at 3.01 Å, all of the Cr–Cr pairs at 3.03 Å, none of the Mn1–Mn1 pairs at 3.03 Å and half of the Cr–Mn2 pairs at 3.08 Å)", "energy_meV_per_magnetic_atom": -38}, {"order": "parallel spins on Cr, Mn1 and Mn2 with Ti1 and Ti2 opposed", "energy_meV_per_magnetic_atom": 0}, {"order": "spins opposed in none of the Mn1–Mn1 pairs at 3.01 Å, none of the Cr–Cr pairs at 3.03 Å, none of the Mn1–Mn1 pairs at 3.03 Å and all of the Cr–Mn2 pairs at 3.08 Å", "energy_meV_per_magnetic_atom": 17.9}, {"order": "spins opposed in all of the Mn1–Mn1 pairs at 3.01 Å, none of the Cr–Cr pairs at 3.03 Å, none of the Mn1–Mn1 pairs at 3.03 Å and half of the Cr–Mn2 pairs at 3.08 Å", "energy_meV_per_magnetic_atom": 47}]}, "ground_state": {"method": "r²SCAN", "program": "dft", "energy_above_hull_meV_per_atom": 13}, "notes_on_the_results": {"notes": ["By their coarse meshes of k-points, the list's energies can be several meV off.", "The polarisation is averaged over about 0.1 eV, and is negative since it favours the minority spin.", "Spins are parallel out to 3.01 Å, and opposed in all of the Cr–Cr pairs at 3.03 Å and in none of the Mn1–Mn1 pairs at 3.03 Å.", "This is the lowest state found from 53 collinear starts. The list's distances and energies, per Cr or Mn atom, are from rougher runs with fewer k-points, on one structure close to the final one. With the two compared states relaxed and with the full k-points, this state lies 24 meV per Cr or Mn atom below the state that a start with parallel spins led to. Some spins of a parallel start turned over by themselves, so there is no relaxed parallel state to compare with. The list leaves out further states."]}}